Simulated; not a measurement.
{"formula": "Yb5Si3", "space_group": "P6_3/mcm", "property": "plasma frequency and Fermi velocity", "method": {"name": "r²SCAN", "program": "The DFT code and BoltzTraP2 26.3.1", "known_error": "In our tests on 28 metals, its plasma frequencies missed the measured ones by 13% in the median and were mostly too high, most of all in the magnets Fe and FeSn, at 1.7 and 2.6 times the measured."}, "notes": ["BoltzTraP2 interpolated the bands from 236 irreducible k-points. The sums over the Fermi surface are at 300 K, without spin–orbit coupling, averaged over magnetic domains. The plasma frequency is Drude's, unscreened. All electrons are taken to have one mean free path λ, which isn't calculated. Correlations that make electrons heavier are left out.", "These are the figures of the magnetic order that is given, and can change much with that order.", "The remaining notes are on the crystal's structure and ground state.", "A real form can lie above another if it is made at high pressure or temperature. DFT can also misrank two forms, as r²SCAN puts rutile above anatase, and hcp Co above bcc.", "r²SCAN binds trivalent Yb too weakly, by about 0.6 eV for each Yb atom beyond its usual error, and divalent YbCl₂ by 0.4, in our tests against measurement. It also puts Yb's filled 4f levels too high, which narrows the gap of a compound of divalent Yb or closes it."], "caution": "The crystal's structure or ground state is in some doubt; see the notes after the results.", "structure": {"cell": {"a": 8.499, "c": 6.45}, "sites": [["Yb", "4d", "1/3", "2/3", 0], ["Yb", "6g", 0.2737, 0, 0.25], ["Si", "6g", 0.6213, 0, 0.25]], "relaxed_in": "r²SCAN", "starting_structure": "a calculated one from the Materials Project"}, "values": {"plasma_frequency_eV": 0.79, "rms_fermi_velocity_1e5_m_per_s": 0.42, "resistivity_times_mean_free_path_1e-16_ohm_m2": 61.3, "lowest_plasma_frequency_eV": 0.64, "highest_plasma_frequency_eV": 1.02, "resistivity_times_mean_free_path_along_best_axis_1e-16_ohm_m2": 47.3, "resistivity_times_mean_free_path_along_worst_axis_1e-16_ohm_m2": 72.1, "spin_polarisation_of_current_percent": 51}, "ground_state": {"method": "r²SCAN", "program": "dft", "energy_above_hull_meV_per_atom": 54, "magnetic_order": "ferrimagnetic", "kind_of_order_is_decided_in_this_method": false}, "notes_on_the_results": {"notes": ["The plasma frequency is 0.64 eV in the ab plane and 1.02 along c, with a root mean square of 0.79.", "The resistivity times λ is 72.1 × 10⁻¹⁶ Ω m² in the ab plane and 47.3 along c, with a harmonic mean of 61.3.", "The mean plasma frequency is 0.69 eV for the majority spin and 0.39 eV for the minority spin, which add in squares. In these sums the two spins have 0.56 and 2.90 states per eV and atom, with root-mean-square velocities of 0.90 and 0.23 × 10⁵ m/s. With one relaxation time, the current's spin polarisation is 51%, in favour of the majority spin.", "The remaining notes are on the crystal's structure and ground state.", "The crystal lies 54 meV per atom above another structure of this formula, one built by analogy with a form of Ca₅Si₃, in space group I4/mcm.", "The magnetic order is undecided, since the lowest states are too close to rank with confidence. DFT often gives a metal weak moments that the real one lacks, so this one's may not be real.", "Spin–orbit coupling takes the ground state's density of states at the Fermi level from 2.70 to 4.82 per eV per atom. So large a change may come from a sharp peak, and is then unreliable.", "Spin–orbit coupling takes the ground state's largest spin moment from 0.33 to 0.21 μB."]}, "run_times": {"this_property": ["r²SCAN single point with band energies, 7 runs (16 atoms, 288 k-points, spin-polarised): from 84 s (bands at 45 k-points) to 3.2 min (bands at 236 k-points) on 16 vCPUs (AMD EPYC), summing to 18 min.", "BoltzTraP2, band interpolation and Boltzmann transport, 3 runs (16 atoms, 49 bands): from 5 s (45 irreducible k-points) to 8 s (236 irreducible k-points) on 4 vCPUs (AMD EPYC), summing to 19 s.", "Together these used 4.8 vCPU-hours."]}}